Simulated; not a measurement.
{"formula": "VNiAl", "space_group": "Cmcm", "property": "plasma frequency and Fermi velocity", "method": {"name": "r²SCAN", "program": "The DFT code and BoltzTraP2 26.3.1", "known_error": "In our tests on 28 metals, its plasma frequencies missed the measured ones by 13% in the median and were mostly too high, most of all in the magnets Fe and FeSn, at 1.7 and 2.6 times the measured."}, "notes": ["BoltzTraP2 interpolated the bands from 440 irreducible k-points. The sums over the Fermi surface are at 300 K, without spin–orbit coupling. The plasma frequency is Drude's, unscreened. All electrons are taken to have one mean free path λ, which isn't calculated. Correlations that make electrons heavier are left out.", "These are the figures of the magnetic order that is given, and can change much with that order.", "The remaining notes are on the crystal's structure and ground state.", "r²SCAN can give a metal moments that are too large, or that the real one lacks, and can choose the wrong order."], "values": {"plasma_frequency_eV": 3.49, "rms_fermi_velocity_1e5_m_per_s": 2.51, "resistivity_times_mean_free_path_1e-16_ohm_m2": 11.3, "lowest_plasma_frequency_eV": 2.99, "highest_plasma_frequency_eV": 4.01, "resistivity_times_mean_free_path_along_best_axis_1e-16_ohm_m2": 8.43, "resistivity_times_mean_free_path_along_worst_axis_1e-16_ohm_m2": 16.3}, "structure": {"cell": {"a": 3.05, "b": 12.519, "c": 3.914}, "sites": [["V", "4c", 0, 0.2459, 0.25], ["Ni", "4c", 0, 0.5808, 0.25], ["Al", "4c", 0, 0.921, 0.25]], "relaxed_in": "r²SCAN", "starting_structure": "a calculated one from the Alexandria database"}, "ground_state": {"method": "r²SCAN", "program": "dft", "energy_above_hull_meV_per_atom": 29, "magnetic_order": "antiferromagnetic"}, "notes_on_the_results": {"notes": ["The plasma frequency is 4.01 eV along a, 3.37 along c and 2.99 along b, with a root mean square of 3.49. On their own k-mesh, these sums have 0.92 states per eV and atom at the Fermi level.", "The resistivity times λ is 8.43 × 10⁻¹⁶ Ω m² along a, 11.5 along c and 16.3 along b, with a harmonic mean of 11.3."]}, "run_times": {"this_property": ["r²SCAN single point with band energies, 3 runs (6 atoms, 1,120 k-points, spin-polarised): from 18 s (bands at 168 k-points) to 22 s (bands at 440 k-points) on 16 vCPUs (AMD EPYC), summing to 61 s.", "BoltzTraP2, band interpolation and Boltzmann transport, 2 runs (6 atoms, 10 bands): 6 s (168 irreducible k-points) and 7 s (440 irreducible k-points) on 4 vCPUs (AMD EPYC).", "Together these used 17 vCPU-minutes."]}}